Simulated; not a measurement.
{"formula": "C5H11Cl2O3V", "space_group": "P-1", "property": "orbital make-up of the electronic states", "method": {"name": "r²SCAN+rVV10, with Löwdin's projections of the states", "program": "our DFT code", "known_error": "In our tests on 61 crystals, our DFT code and VASP agreed within 0.05 eV on a centre and 1 point on a share nine times in ten, but another choice of orbitals often changes a share by 10 to 60% of itself, and typically moves a centre by 0.1 eV, or by 0.3 for an early metal's d and 0.7 for a metal's p."}, "notes": ["Our DFT code projects the states on free atoms' orbitals, made orthogonal by Löwdin's method, and our own script averages over energy, so counts and shares are approximate.", "A shell's centre is the mean energy of the middle 80% of its filled states, over all its element's atoms, and its marks are the means around their 10% and 90% points. Its count includes its share of the bonds, so a formally empty shell has one too.", "Energies are from the valence-band top, and states are counted down to −12 eV. A shell may have gaps between its marks, so its centre is a mean and needn't be a level. Weight in a distant band can pull a mark far out, and the centre too.", "The shares of the highest filled and the lowest empty state are means over any states that are degenerate with them. Those within 0.3 eV can differ, since a flatter band nearby can outweigh that state.", "The rest of the states lies in shells that aren't named, such as most elements' outer s, or in no orbital, as between the atoms. Most metals' empty p shells aren't projected on, so their neighbours' counts and shares take in part of that weight.", "The remaining notes are on the crystal's structure and ground state.", "In a crystal of molecules, the gap in r²SCAN+rVV10 was typically 35 to 45% narrower than by G₀W₀ in our tests."], "caution": "Some of these results are doubtful; see the notes after them.", "structure": {"cell": {"a": 6.989, "b": 7.36, "c": 9.348, "alpha": 71.86, "beta": 81.4, "gamma": 76.87}, "sites": [["V", "2i", 0.1842, 0.0282, 0.3261], ["H", "2i", 0.0442, 0.6022, 0.1959], ["H", "2i", 0.1071, 0.571, 0.3814], ["H", "2i", 0.196, 0.9177, -0.001], ["H", "2i", 0.2455, 0.2656, 0.6002], ["H", "2i", 0.2648, 0.191, 0.7997], ["H", "2i", 0.303, 0.6849, 0.9771], ["H", "2i", 0.2996, 0.0135, 0.6996], ["H", "2i", 0.3899, 0.4522, 0.8074], ["H", "2i", 0.4573, 0.8414, 0.9867], ["H", "2i", 0.4297, 0.4064, 0.2085], ["H", "2i", 0.4703, 0.469, 0.3677], ["C", "2i", 0.1049, 0.6674, 0.2651], ["C", "2i", 0.2188, 0.1554, 0.7068], ["C", "2i", 0.3172, 0.7942, 0.0294], ["C", "2i", 0.3098, 0.7042, 0.1998], ["C", "2i", 0.4651, 0.5209, 0.2453], ["O", "2i", 0.0134, 0.1469, 0.7353], ["O", "2i", 0.3312, 0.117, 0.3835], ["O", "2i", 0.35, 0.8447, 0.2644], ["Cl", "2i", 0.1244, 0.2551, 0.1045], ["Cl", "2i", 0.1245, 0.8016, 0.5764]], "relaxed_in": "r²SCAN+rVV10", "starting_structure": "a measured one from the Crystallography Open Database"}, "values": {"filled_shells": {"V 3d": {"electrons_per_atom": 3.1, "centre_eV": -3.05, "lower_mark_eV": -4.7, "upper_mark_eV": -1.5}, "H 1s": {"electrons_per_atom": 0.7, "centre_eV": -4.38, "lower_mark_eV": -10.3, "upper_mark_eV": -1.5}, "C 2p": {"electrons_per_atom": 3.0, "centre_eV": -3.94, "lower_mark_eV": -7.2, "upper_mark_eV": -1.5}, "O 2p": {"electrons_per_atom": 4.4, "centre_eV": -3.07, "lower_mark_eV": -6.6, "upper_mark_eV": -0.5}, "Cl 3p": {"electrons_per_atom": 5.4, "centre_eV": -1.76, "lower_mark_eV": -3.5, "upper_mark_eV": -0.6}}, "shares_within_0.3_eV_of_the_valence_band_top_percent": {"O 2p": 56, "H 1s": 17, "Cl 3p": 13, "C 2p": 12, "V 3d": 1, "the rest": 2}, "shares_within_0.3_eV_of_the_conduction_band_bottom_percent": {"V 3d": 71, "O 2p": 16, "Cl 3p": 9, "C 2p": 1, "H 1s": 1, "the rest": 2}, "shares_of_the_highest_filled_state_percent": {"O 2p": 54, "H 1s": 17, "C 2p": 15, "Cl 3p": 12, "V 3d": 1, "the rest": 2}, "shares_of_the_lowest_empty_state_percent": {"V 3d": 73, "O 2p": 16, "Cl 3p": 7, "C 2p": 1, "H 1s": 1, "the rest": 2}}, "ground_state": {"method": "r²SCAN+rVV10", "program": "our DFT code", "energy_above_hull_meV_per_atom": 144, "magnetic_order": "none"}, "notes_on_the_results": {"notes": ["What a shell has below the lowest energy that is counted, as in the 2s bands of N, O and F, is left out, so its count can be short. That limit may run through a band here, so the marks and centres of H 1s may depend on it.", "The remaining notes are on the crystal's structure and ground state.", "The crystal's relaxation moved far from the starting structure.", "Its volume ends 6% smaller and its cell's c ends 9% shorter than in the measured structure from which it began. The calculation leaves out thermal and zero-point expansion."]}, "run_times": {"this_property": ["Our DFT code, r²SCAN+rVV10 single point with density of states (44 atoms, 48 k-points, 448-point k-mesh for the density of states): 1.7 min on 16 vCPUs (Intel Xeon)."]}}